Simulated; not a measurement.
{"formula": "Na5FeCl8", "space_group": "Cmmm", "property": "altermagnetism and spin splitting", "method": {"name": "r²SCAN+U+rVV10 (U = 2.5 eV on Fe)", "program": "dft", "known_error": "Its classing of a given order agreed with a second analysis for all 137 antiferromagnets in our tests, so it is as sure as the calculated order and structure."}, "notes": ["These values belong to the calculated collinear order, which may well not be the real one, and another order would have others.", "In the calculated order, spins are opposed in half of the Fe–Fe pairs at 6.72 Å and in all at 7.77 Å. The real crystal's pattern can be another.", "The remaining notes are on the crystal's structure and ground state.", "In our tests on five chlorides and bromides, the gap in r²SCAN with a U was up to 1.5 eV too narrow.", "r²SCAN+U+rVV10 can choose the wrong magnetic order, or give one to a crystal that really has none."], "values": {"is_altermagnet": false, "largest_spin_moment_within_a_sphere_μB": 4.09}, "structure": {"cell": {"a": 7.765, "b": 10.97, "c": 7.827}, "sites": [["Na", "2a", 0, 0, 0], ["Na", "8m", 0.25, 0.25, 0.2424], ["Fe", "2d", 0, 0, 0.5], ["Cl", "4i", 0, 0.2488, 0], ["Cl", "4j", 0, 0.2223, 0.5], ["Cl", "8o", 0.2197, 0, 0.2845]], "relaxed_in": "r²SCAN+U+rVV10 (U = 2.5 eV on Fe)", "starting_structure": "a calculated one, made by putting other elements into a structure from the Materials Project or the Crystallography Open Database and relaxing it with the learned potential PET-OMat"}, "ground_state": {"method": "r²SCAN+U+rVV10", "program": "dft", "energy_above_hull_meV_per_atom": 9, "magnetic_order": "antiferromagnetic"}, "notes_on_the_results": {"notes": ["It isn't an altermagnet, since a translation takes one spin's atoms to the other's, which makes the two spins' bands the same at every k-point. None of the orders that were searched is one."]}}